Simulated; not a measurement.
{"formula": "Rb3Sb2Br9", "space_group": "P-3m1", "property": "relaxed structure and ground state", "method": {"name": "r²SCAN+D3", "program": "dft", "in_general": "The crystal is relaxed with density functional theory in a plane-wave PAW code, using r²SCAN+D3, with spin. That is r²SCAN, a meta-GGA functional, with the D3(BJ) correction for dispersion forces. DFT starts from a learned potential's guess (PET-MAD or PET-OMat) where that lies near the starting structure, and from the starting structure too where the guess goes far. A few collinear magnetic orders are tried wherever a moment survives, and the relaxation keeps the starting symmetry unless such an order lowers it. All this is at 0 K, for perfectly ordered crystals, without zero-point energy, spin–orbit coupling or a Hubbard U. D3 adds an attraction between pairs of atoms, whose strength goes by their elements and their numbers of neighbours. It is used with Becke–Johnson damping and without its three-body term. D4 has one, but its pair terms differ too, since they depend on charges and have other fitted numbers. In the binding between layers, chains or molecules, that difference outweighed the triples in about half of 38 crystals that we compared. For some elements the pairs' strength can change abruptly with the number of neighbours, which put steps of up to 75 meV per atom in the energies of their measured crystals as we scaled the cells. Such steps turned up with Cr, Mn, Fe, Co, Ni, Ge, Mo, Tc, Ru, Pd, In, Sn, W, Re, Tl and Pb, though seldom with some of them."}, "structure": {"cell": {"a": 7.766, "c": 9.624}, "sites": [["Rb", "1a", 0, 0, 0], ["Rb", "2d", "1/3", "2/3", 0.3337], ["Sb", "2d", "1/3", "2/3", 0.8078], ["Br", "3e", 0.5, 0, 0], ["Br", "6i", 0.1666, 0.8334, 0.6588]], "relaxed_in": "r²SCAN+D3", "starting_structure": "a calculated one from the Materials Project", "before_relaxation": {"space_group": "P-3m1", "cell": {"a": 7.853, "c": 9.705}, "sites": [["Rb", "1a", 0, 0, 0], ["Rb", "2d", "1/3", "2/3", 0.3326], ["Sb", "2d", "1/3", "2/3", 0.8093], ["Br", "3e", 0.5, 0, 0], ["Br", "6i", 0.1687, 0.8313, 0.6597]]}}, "values": {"volume_Å3_per_atom": 35.9, "density_g_per_cm3": 4.03, "formation_energy_eV_per_atom": -1.285, "band_gap_eV": 2.01, "least_direct_gap_eV": 2.01, "magnetic_order": "none"}, "notes_on_the_results": {"notes": ["Relaxed Rb₃Sb₂Br₉: space group P-3m1, 14 atoms in the primitive cell, 35.90 Å³ per atom, 4.03 g/cm³", "Neighbours: Rb1 has 12 Br (6 at 3.88 and 6 at 3.98 Å) [RbBr₁₂ cuboctahedron]. Rb2 has 12 Br (3 at 3.85, 6 at 3.88 and 3 at 3.92 Å) [RbBr₁₂ cuboctahedron]. Sb has 6 Br (3 at 2.66 and 3 at 2.91 Å) [SbBr₆ octahedron, angles 84 to 94°]. Br1 has 2 Sb at 2.91 Å (180° apart) and 4 Rb (2 at 3.88 and 2 at 3.92 Å). Br2 has 1 Sb at 2.66 Å and 4 Rb (1 at 3.85, 2 at 3.88 and 1 at 3.98 Å).", "Formation energy: −1.285 eV per atom, from bcc Rb (space group Im-3m), rhombohedral Sb (space group R-3m) and solid Br₂ (space group Cmce).", "Magnetism: no moments survive from a start with parallel spins.", "Band gap (r²SCAN+D3): 2.01 eV, direct, at Γ."]}, "run_times": {"this_calculation": ["r²SCAN+D3 single point (14 atoms, 18 k-points, spin-polarised): 23 s on 4 vCPUs (Intel Xeon).", "r²SCAN+D3 relaxation (14 atoms, 18 k-points, 6 steps): 24 s on 4 vCPUs (Intel Xeon).", "r²SCAN+D3 relaxation (14 atoms, 100 k-points, 2 steps): 5 s on 16 vCPUs (AMD EPYC).", "r²SCAN+D3 single point with band energies (14 atoms, 18 k-points, bands at 44 k-points): 6 s on 16 vCPUs (AMD EPYC).", "r²SCAN+D3 single point with band energies, 2 runs (14 atoms, 18 k-points): 15 s (bands at 16 k-points) and 15 s (bands at 12 k-points) on 4 vCPUs (Intel Xeon).", "s-dftd3, D3 dispersion energies at several volumes (14 atoms): 1 s on 4 vCPUs (AMD EPYC).", "Together these used 8.1 vCPU-minutes."]}}